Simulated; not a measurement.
{"formula": "Rb2ScPuSe4", "space_group": "P2/m", "property": "refractive index and optical absorption", "method": {"name": "r²SCAN+rVV10 by independent particles, moved to HSE06's gap, without excitons, local fields, phonons or spin–orbit coupling", "program": "dft", "known_error": "We have no test on magnets, and in our tests on 54 other crystals with direct gaps over 1.2 eV, it missed the refractive index measured below the gap by 3% on average."}, "notes": ["Spin–orbit coupling, which is left out, splits a partly filled f shell, and may change the gap and this spectrum markedly.", "The onsets share the error of HSE06's gap. We have no test on such magnets, and in our tests on four magnetic dioxides of actinides HSE06 missed the measured gap by 0.3 eV on average.", "The remaining notes are on the crystal's structure and ground state.", "A partly filled 5f shell has several states in r²SCAN, and a calculation can end in one that is up to 0.1 eV per atom above the lowest, with another gap and another ranking of the magnetic orders.", "r²SCAN puts the filled 5f levels of plutonium too high and the empty ones too low, so the real gap may be much wider than r²SCAN's.", "r²SCAN+rVV10 can choose the wrong magnetic order, or give one to a crystal that really has none."], "caution": "Some of these results are doubtful; see the notes after them.", "values": {"refractive_index_at_long_wavelengths": 2.36, "electronic_permittivity": 5.59, "refractive_index_at_589_nm": 2.66, "refractive_index_at_589_nm_by_polarisation": {"nearly perpendicular to the ab plane": 2.34, "along b": 2.73, "at 6° from a": 2.88}, "birefringence_at_long_wavelengths": 0.237, "birefringence_at_589_nm": 0.542, "abbe_number": null, "onset_of_direct_absorption_at_1_per_μm_eV": 1.97, "onset_above_band_gap_eV": 0.23, "onset_of_direct_absorption_at_10_per_μm_eV": 2.72, "direct_absorption_at_589_nm_per_μm": 2.4, "efficiency_of_an_ideal_solar_cell_0.5_μm_thick_by_direct_absorption_percent": 21.9}, "structure": {"cell": {"a": 7.197, "b": 4.175, "c": 8.204, "beta": 106.93}, "sites": [["Rb", "1a", 0, 0, 0], ["Rb", "1e", 0.5, 0.5, 0], ["Sc", "1f", 0, 0.5, 0.5], ["Pu", "1g", 0.5, 0, 0.5], ["Se", "2m", 0.216, 0, 0.6902], ["Se", "2n", 0.2516, 0.5, 0.3039]], "relaxed_in": "r²SCAN+rVV10", "starting_structure": "a calculated one from the Alexandria database"}, "ground_state": {"method": "r²SCAN+rVV10", "program": "dft", "energy_above_hull_meV_per_atom": 17, "magnetic_order": "ferromagnetic"}, "notes_on_the_results": {"notes": ["Every transition is moved up by 0.92 eV, which makes the least direct gap 1.74 eV, as in HSE06. That is also its band gap.", "The transition across r²SCAN+rVV10's least direct gap, at Γ, is weak: its Kane energy 2|p|²/m is 0.09 eV, as a mean over polarisations. The first transition at that point whose mean Kane energy is 1 eV or more lies 1.43 eV higher.", "Some polarisation reaches 1 per μm at 1.92 eV, and at 2.20 eV all of them do, a spread of 0.28 eV. The first polarisation lies along b and the last nearly perpendicular to the ab plane, 90° apart.", "Up to 9 eV, the mean ε₂, smoothed by 0.1 eV, has 5 peaks, of which the lowest in energy and the most prominent are 2.4 at 2.9 eV, 6.3 at 4.2 eV, 5.7 at 5.3 eV and 6.0 at 8.4 eV.", "Light of 589 nm lies above the direct gap, so the index there is the real part of a complex one, which we haven't tested and which can change fast with the wavelength. The mean index rises by 0.0900 from 656 to 486 nm, for an Abbe number of 18.4, which doesn't count, since the crystal absorbs at or near those wavelengths.", "Sunlight (AM1.5G) offers 21.4 mA/cm² above the band gap of 1.74 eV, of which a film 500 nm thick on a mirror, with no reflection at its front, absorbs 16.6. With only the radiative loss of a perfect absorber with that gap, a film's efficiency would be 21.9%. That is as uncertain as the absorption near the edge.", "The shift exceeds the gap that it corrects, so the strength of the absorption near the edge is uncertain. Where that absorption is strong, the index is uncertain too, even at long wavelengths. In a magnet one shift for all transitions is crude, and those within an ion's own shell, which colour many such crystals, are missing. With Pu, spin–orbit coupling could lower the edge by anything from almost nothing to about 1.2 eV, and no value from this spectrum is corrected for that. If p, d or f levels of Pu form a band edge, spin–orbit coupling mixes them, which can brighten a weak or forbidden transition, though not one that parity forbids, and can shrink the spread between polarisations. r²SCAN+rVV10 misplaces the f levels of Pu, so the transitions from or to them are unreliable.", "The remaining notes are on the crystal's structure and ground state.", "The ground state's moments on plutonium are the spins alone, without the orbital moments that spin–orbit coupling brings. The real moments on plutonium, and their order, may be quite different, or they may vanish.", "The gap depends on the magnetic order: on the k-points of the final runs in r²SCAN+rVV10, an order with opposed spins at +1.6 meV per Pu has a gap about 0.4 eV wider than the given order's."]}, "run_times": {"this_property": ["HSE06 single point with band energies, 2 runs (8 atoms, 45 k-points, bands at 9 k-points, spin-polarised): 8.0 to 11 min each on 16 vCPUs (Intel Xeon).", "PBEsol+U single point, 2 runs (8 atoms, 12 k-points, spin-polarised): 10 to 19 s each on 4 vCPUs (Intel Xeon).", "PBEsol+U search for the lowest filling of the orbitals (8 atoms, 12 k-points, spin-polarised, light settings): 48 s on 4 vCPUs (Intel Xeon).", "r²SCAN+rVV10 single point with independent-particle optics, 2 runs (8 atoms, 168 k-points, spin-polarised): 1.8 min (1 k-point for the optics, 31 empty bands) and 8.3 min (59 empty bands, k·p interpolation between the k-points) on 16 vCPUs (Intel Xeon).", "Together these used 7.9 vCPU-hours."]}}